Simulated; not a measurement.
{"property": "XPS core-level shifts at a defect", "host": "rutile TiO₂", "formula": "TiO2", "space_group": "P4_2/mnm", "defect": "Ta on a site of Ti", "symbol": "Ta_Ti(+1)", "charge": 1, "series": ["Core-level shifts of the host's atoms around a guest on a site of Ti in rutile TiO₂"], "method": "Every value is calculated by DFT, and not measured, in the plane-wave PAW program VASP 6.6.1. The cell has 144 sites, on a lattice from r²SCAN in our DFT code, with one mean-value k-point, a cutoff of 410 eV and the PAW files O, Ta_pv and Ti_sv. The start is the lowest state of this charge in an earlier search of many sites, shapes and spins, in r²SCAN and HSE06. Its relaxation is in the meta-GGA r²SCAN, as a closed shell. That state's bonds, charges and core levels are used to choose at most three atoms, within 5.5 Å of the defect. On that structure, r²SCAN, the screened hybrid HSE06 and the GGA PBEsol give each one's binding energy as the difference of two total energies (ΔSCF), without and with a whole core hole. Its electron leaves the cell, the valence electrons relax, and the atoms and the other core electrons are held. The hole has no spin, and there is no spin–orbit coupling. Such an energy holds a constant of the PAW file, so only its shift is given, from a reference in the same supercell. Our own code aligns each cell with the perfect one by its far atoms' core levels, and takes out the potential of a charged defect's images, as Kumagai and Oba's point charges (Phys. Rev. B 89, 195205) in the crystal's calculated static permittivity. Bader charges are from critic2, with the smooth valence density summed in the whole density's basins, so they can differ from all-electron ones. The warm-ups start from neutral atoms' density, which in a charged cell draws a harmless warning from VASP's mixer (BRMIX).", "definitions": "A positive shift is to a higher binding energy. It's that between two peaks of one sample, with one Fermi level, in the limit of few defects. A defect that moves the Fermi level also moves all the peaks together, which isn't counted. A charged defect's own potential is counted, with no screening by free carriers or by a nearby defect of the other sign. The initial-state part is from the Kohn–Sham core level in the ground state, and the screening part is the rest, which is negative where the electrons screen the hole better than at the reference. The final state is the one that an SCF with a closed shell reached, and there are no satellites, widths or intensities. Few atoms lie beside a dilute defect, so a shift doesn't show that its peak could be seen. A small v is a vacancy.", "lab_check": "This method missed its lab check, whose mark was a mean miss of 25%. On 36 shifts of a host's atom with one or two known bonds changed, r²SCAN's mean miss was 0.63 eV, or 56% of the measured shifts' mean size (59% in HSE06 and 52% in PBEsol). Of the 34 that were measured at 0.3 eV or more, it gave 33 the right sign and 1 almost no shift, but it gave the smaller shift of Si–H in silicon the wrong sign. All are lines of O, C, Si, Ge or As, so no metal's line was checked, and none was measured at a lone defect in a bulk crystal. They are of the same bond at a surface, at an interface or in a film, where its strain, screening and charge differ. Our shift was too large in 13 of the 14 where our defect was charged (mostly O–H), and too small in 15 of the 22 where it was neutral. On 6 shifts between two forms of a guest, mostly in heavily doped or implanted samples, r²SCAN's mean miss was 2.55 eV (89%), with every sign right. Most of that miss is from two shifts in SiO₂ between forms of opposite charge, which it made about 2.5 times too large.", "known_error": "In our tests in r²SCAN, a cell about twice as large moved 35 shifts at 16 charged defects by a mean 0.02 eV (1.5% of their mean size) and at most 0.08, and 12 shifts at 6 neutral ones by a mean 0.04 eV (6%) and at most 0.15, at a deep defect in silicon. A cutoff of 600 eV with harder PAW files for the light elements moved 20 shifts by a mean 0.01 eV (0.7%). Like atoms' core levels in the perfect cells differ by up to 0.04 eV, and mostly by under 0.01, so a shift of under 0.1 eV means little. Searching 47 defects again, with three times the random moves, found a state that was over 0.1 eV lower at 5 of their 154 stable charges (3%), all in oxides.", "notes": ["Ta's own line isn't given, as this defect is the reference for Ta's other forms in this crystal."], "lines": [{"line": "O 1s", "atom": "O2", "which": "the O whose bonds the defect changes most, or one of several such, which is on or near a site of its own, 2.0 Å from the nearest part of the defect", "neighbours_in_r²SCAN": "1 Ta at 1.97 Å and 2 Ti at 2.00 Å", "Bader_charge_in_r²SCAN_e": -1.2, "against": "the line of O in the perfect crystal", "shift_eV": {"r²SCAN": 0.25, "HSE06": 0.26, "PBEsol": 0.23}, "agreement_between_methods": "The three methods agree on the sign. They span 0.03 eV, or 12% of their mean size.", "parts_in_r²SCAN_eV": {"initial_state": 0.09, "screening": 0.16}, "alignment_and_images_included_in_r²SCAN_eV": -0.03, "reference_sites_in_r²SCAN": [{"neighbours": "3 Ti at 1.95 to 1.98 Å", "Bader_charge_e": -1.17}]}, {"line": "Ti 2p", "atom": "Ti17", "which": "of the Ti at and around the defect, the one with the largest initial-state shift, which is on or near a site of its own, 4.6 Å from the nearest part of the defect", "neighbours_in_r²SCAN": "6 O at 1.94 to 1.99 Å", "Bader_charge_in_r²SCAN_e": 2.34, "against": "the line of Ti in the perfect crystal", "shift_eV": {"r²SCAN": -0.02, "HSE06": -0.02, "PBEsol": -0.02}, "agreement_between_methods": "The three methods agree that it's within 0.1 eV of zero. They span 0.00 eV.", "parts_in_r²SCAN_eV": {"initial_state": -0.03, "screening": 0.01}, "alignment_and_images_included_in_r²SCAN_eV": -0.03, "reference_sites_in_r²SCAN": [{"neighbours": "6 O at 1.95 to 1.98 Å", "Bader_charge_e": 2.34}]}], "structure_in_r²SCAN": {"shape": "One Ta lies on a 6-fold site of Ti, with 6 O at 1.97 to 1.99 Å.", "largest_force_eV_per_Å": 0.03, "triplet_above_the_closed_shell_at_this_structure_and_k_point_eV": 2.39, "nearest_and_most_shifted_atoms": {"columns": "atom, x, y and z (Å from the defect's middle), Bader charge (e), and initial-state shift (eV; O 1s and Ti 2p) from its own site in the perfect crystal, or for one of the defect's own atoms from its reference", "rows": ["Ta1 0.000 0.000 0.000 +2.95 –", "O2 0.910 -0.907 -1.493 -1.20 +0.09", "O3 -0.909 0.911 -1.493 -1.20 +0.09", "O4 0.910 -0.906 1.497 -1.20 +0.08", "O5 -0.908 0.910 1.497 -1.20 +0.08", "O6 -1.405 -1.403 0.003 -1.21 +0.04", "O7 1.405 1.406 0.003 -1.21 +0.04", "Ti8 -0.007 -0.001 -3.027 +2.34 +0.01", "Ti9 0.014 0.010 3.031 +2.34 +0.01", "O10 1.402 -3.192 0.003 -1.17 -0.07", "O11 -3.195 1.402 0.002 -1.17 -0.07", "O12 3.197 -1.398 0.003 -1.17 -0.07", "O13 -1.401 3.197 0.003 -1.17 -0.07", "O14 -1.398 -1.396 -2.946 -1.17 -0.05", "O15 1.399 1.400 -2.946 -1.17 -0.05", "O16 -1.398 -1.396 2.952 -1.17 -0.05", "Ti17 0.005 -4.576 0.005 +2.34 -0.03", "O18 0.899 -0.897 -4.437 -1.16 +0.07", "O19 -0.899 0.901 -4.438 -1.16 +0.07", "O20 0.900 -0.897 4.443 -1.16 +0.07"]}, "primitive_cell_Å": ["0.0000 0.0000 2.9532", "4.5962 0.0000 0.0000", "0.0000 4.5962 0.0000"], "supercell_matrix": [[3, 0, 2], [-3, 2, 0], [-3, 0, 2]], "nearest_image_Å": 12.8}, "run_times": ["r²SCAN relaxation in VASP, with core levels and a triplet's single point (144 atoms): 835 s on 16 vCPUs (AMD EPYC).", "r²SCAN relaxation of the perfect cell in VASP, with core levels and Bader charges (144 atoms): 364 s on 16 vCPUs (AMD EPYC).", "r²SCAN single point in VASP, and its Bader charges in critic2, 2 runs (144 atoms): 171 to 256 s each on 16 vCPUs (AMD EPYC).", "r²SCAN single points without a core hole and with each, in VASP, from a semilocal warm-up, 3 runs (144 atoms): 408 to 1,172 s each on 16 vCPUs (AMD EPYC, Intel Xeon).", "HSE06 single point without a core hole, in VASP, from a semilocal warm-up, 2 runs (144 atoms): 1,657 to 2,073 s each on 16 vCPUs (AMD EPYC, Intel Xeon).", "HSE06 single point with a core hole, in VASP, from a semilocal warm-up, 4 runs (144 atoms): 1,864 to 4,999 s each on 16 vCPUs (AMD EPYC).", "PBEsol single points without a core hole and with each, in VASP, from a semilocal warm-up, 3 runs (144 atoms): 265 to 1,394 s each on 16 vCPUs (AMD EPYC).", "PBEsol single point without a core hole, in VASP, from a semilocal warm-up (144 atoms): 177 s on 16 vCPUs (AMD EPYC)."]}